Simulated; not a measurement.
{"formula": "WBe12", "space_group": "I4/mmm", "property": "surface energy and work function", "of": {"face": "(1 0 1)", "terminations": ["half a plane of Be, with Be at 0.22 Å and 4 Be at 0.76 Å beneath it as cut", "half a plane of Be, with WBe4 at 1.05 Å beneath it as cut"]}, "method": {"name": "r²SCAN on a slab", "program": "dft", "known_error": "In our r²SCAN tests, work functions were 0.2 eV too low on average and up to 0.7 (37 faces of 16 crystals), and five elements' mean surface energies within 21% of measurement; compounds' are untested."}, "notes": ["The surface stress is rough: in our test on one face of a metal, it went from 0.8 to 1.9 N/m with the mesh and the thickness.", "The cut leaves half of one plane on each side, and a face that ends in a whole plane can have very different values.", "The cut breaks 66.7 Be–Be (2.10 to 2.59 Å) and 23.4 W–Be (2.52 to 2.75 Å) bonds per nm², for the two new faces together.", "The slab's two sides differ, so its energy and stress are their means, and any pair of numbers is in the order of the terminations.", "The slab is bare and stoichiometric. A learned potential (PET-OMat) chose its cut and starting positions, from which r²SCAN relaxed it, with its middle held. A reconstruction may have been missed, and no other thickness was tried.", "The values leave out spin–orbit coupling."], "structure": {"cell": {"a": 7.197, "c": 4.193}, "sites": [["W", "2a", 0, 0, 0], ["Be", "8f", 0.25, 0.25, 0.25], ["Be", "8i", 0.3508, 0, 0], ["Be", "8j", 0.2897, 0.5, 0]], "relaxed_in": "r²SCAN", "starting_structure": "a calculated one from the Materials Project", "slab": {"atoms": 78, "thickness_A": 10.9, "surface_cell": {"a": 5.5, "b": 11.01, "gamma": 98.3}}}, "values": {"mean_surface_energy_J_per_m2": 2.5, "work_function_eV": [4.7, 4.75], "mean_tensile_surface_stress_averaged_over_directions_N_per_m": 1.8, "outer_atoms_move_out_from_slab_middle_A": [{"Be": -0.14}, {"Be": -0.18}]}, "ground_state": {"method": "r²SCAN", "program": "dft", "energy_above_hull_meV_per_atom": 0, "magnetic_order": "none"}, "notes_on_the_results": {"notes": ["Another cut of this face gives 2.36 J/m², as the mean of its two sides."]}, "run_times": {"this_property": ["The learned potential PET-OMat, first guess at the structure, which DFT may not use (13 atoms): 13 s on 4 vCPUs (AMD EPYC).", "The learned potential PET-OMat, screening and relaxations of candidate slabs, 3 runs (at most 112 atoms): from 59 s (1 face) to 3.3 min (12 faces) on 16 vCPUs, summing to 5.6 min.", "r²SCAN relaxation in a fixed cell, 4 runs (cell with vacuum): from 16 s (39 atoms, 54 k-points, 5 steps) to 1.7 min (78 atoms, 28 k-points, 6 steps) on 16 vCPUs, summing to 4.3 min.", "r²SCAN relaxation in a fixed cell (39 atoms, 49 k-points, cell with vacuum, 6 steps): 4 s on one H100 GPU.", "r²SCAN single point, 5 runs: from 13 s (39 atoms, 104 k-points, cell with vacuum) to 2.1 min (78 atoms, 50 k-points, cell with vacuum) on 16 vCPUs, summing to 4.2 min.", "r²SCAN single point, 5 runs: from 10 s (13 atoms, 13×13×13 k-mesh) to 98 s (13 atoms, 1,976 k-points) on 4 vCPUs, summing to 4.7 min.", "Together these used 4.1 vCPU-hours and 4 s of an H100.", "These runs were for 5 cuts of its faces together."]}}